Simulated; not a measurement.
{"material": "amorphous Nb₆₉Ti₃₁ oxide", "family": "optical oxide films and glasses", "design": {"base": "Nb", "second": "Ti", "second_percent": 31, "third": null, "third_percent": 0, "fourth": null, "fourth_percent": 0}, "nominal_atomic_percent": {"Nb": 20.63, "O": 70.1, "Ti": 9.27}, "method": "One cell of this glass, which learned potentials quenched from the melt and DFT then relaxed. One cell's values scatter about the glass's. Springs kept the hot anions from pairing. So fast a quench leaves more disorder than a real glass has, and the composition may really crystallise or unmix. VASP then calculated the cells in r²SCAN+rVV10 at one k-point, without spin. A cell counts as relaxed if no force is over 0.15 eV/Å. A learned potential proposes how the ions follow a strain or a field, and directions in which it slides are pinned. That can leave one cell's modulus a fifth too high. The moduli are Voigt's averages, an upper bound. Neighbours are counted within 1.32 times the cation's usual distance to its three nearest anions, and their means are over the cations. The mean bond length averages each kind of bond's median. The formation energy is from the elements' crystals and molecules, whose runs had their own cutoff and k-meshes, with no correction. The electrons' responses are plain r²SCAN's. The spectrum is of independent electrons on a finer mesh, with the empty bands raised by HSE06's shift. Tauc's line is fitted where α is 30,000 to 200,000 per cm, and no gap is given where it ends well below the cells' lowest transitions. The index is at 633 nm, from ε∞ in a finite field, with that spectrum's dispersion.", "check_against_measurements": {"summary": "Against measurements on dense films and bulk glasses of oxides and oxynitrides, this method's mean error, and its root-mean-square error in a change, were: density 1% low and 5% (45 cases); Young's modulus 18% low and 21% (29 cases); index 1% high and 3% (34 cases); dielectric constant κ 3% low and 37% (76 cases); Tauc gap 13% low and 23% (31 cases, and 1 with no value). Over amorphous materials of all sorts, they were 1% high and 2% for 50 bond lengths, and 1% high and 13% for 53 coordination numbers. No formation energy or thermal conductivity was compared.", "properties": {"density": {"bar": "met", "least_change_taken_as_resolved": "12%"}, "Young's modulus": {"bar": "missed, with an error in a change of 21% (23% among films), against a bar of 11% and 64% for predicting no change", "least_change_taken_as_resolved": "26%"}, "refractive index": {"bar": "missed, with an error in a change of 4.1% among films, against a bar of 3.5% and 19% for predicting no change", "least_change_taken_as_resolved": "7%"}, "dielectric constant κ": {"bar": "missed, with an error in a change of 37% (45% among films), against a bar of 15% and 90% for predicting no change", "least_change_taken_as_resolved": "57%"}, "Tauc gap": {"bar": "missed, with an error in a change of 23%, against a bar of 9% and 39% for predicting no change", "least_change_taken_as_resolved": "26%"}, "mean bond length": {"bar": "missed, with an error in a change of 2.7% among films, against a bar of 2% and 22% for predicting no change", "least_change_taken_as_resolved": "4%"}, "mean coordination number": {"bar": "missed, with an error in a change of 13% (15% among films), against a bar of 10% and 69% for predicting no change", "least_change_taken_as_resolved": "17%"}}}, "atoms_in_the_cell": {"Nb": 20, "O": 68, "Ti": 9}, "density_g_per_cm3": 4.182, "youngs_modulus_gpa": 68.204, "mean_coordination": 5.586, "mean_bond_length_angstrom": 1.961, "formation_energy_ev_per_atom": -2.966, "bulk_modulus_gpa": 49.734, "shear_modulus_gpa": 26.822, "failures": [], "structure_from_the_learned_potential": {"cubic_cell_side_angstrom": 11.057, "positions_angstrom": {"Nb": [[6.161, 2.319, 2.979], [2.293, 7.949, 3.47], [2.818, 0.249, 4.635], [0.296, 8.604, 10.361], [4.565, 5.319, 4.011], [2.661, 7.304, 7.792], [10.785, 5.514, 9.458], [7.449, 9.804, 7.56], [6.538, 7.706, 2.05], [0.893, 10.55, 7.2], [10.621, 9.116, 4.62], [7.907, 4.538, 1.898], [5.901, 7.604, 9.977], [3.382, 3.106, 7.075], [10.769, 6.096, 5.811], [6.137, 0.939, 5.882], [7.247, 4.076, 9.391], [0.347, 10.939, 1.777], [3.709, 3.885, 10.25], [1.189, 1.951, 9.907]], "O": [[1.108, 0.807, 0.34], [8.723, 5.407, 5.794], [6.833, 4.232, 7.484], [0.664, 9.267, 2.873], [4.853, 7.955, 0.654], [6.158, 4.305, 3.014], [7.326, 4.828, 0.213], [8.69, 3.31, 4.116], [10.739, 1.056, 6.999], [9.716, 4.176, 1.835], [0.907, 4.118, 9.818], [2.759, 2.818, 0.42], [0.046, 4.53, 5.012], [10.46, 6.113, 7.7], [4.584, 1.867, 2.224], [3.485, 4.241, 3.004], [10.453, 2.01, 9.435], [7.433, 2.539, 1.689], [2.2, 8.989, 7.286], [9.552, 3.285, 6.945], [2.388, 7.172, 1.818], [1.126, 10.26, 5.137], [6.847, 0.707, 3.839], [4.429, 7.044, 7.046], [10.323, 9.57, 6.403], [6.005, 10.941, 7.581], [1.94, 0.573, 2.771], [5.483, 3.465, 10.201], [7.364, 10.276, 5.666], [3.915, 4.637, 8.253], [10.489, 9.754, 0.535], [7.827, 1.73, 6.576], [7.569, 7.905, 6.903], [10.972, 1.862, 4.493], [7.229, 7.475, 0.265], [4.177, 4.452, 5.855], [9.299, 9.986, 3.579], [2.001, 8.943, 11.028], [6.763, 9.597, 2.091], [0.779, 7.477, 4.665], [9.53, 7.48, 4.931], [4.781, 1.943, 6.93], [1.626, 6.259, 6.697], [1.56, 3.233, 6.748], [10.118, 1.154, 2.126], [1.526, 6.941, 9.403], [5.166, 6.7, 2.821], [2.393, 0.634, 6.483], [1.005, 3.156, 2.48], [6.694, 9.027, 9.172], [10.405, 6.937, 10.671], [6.154, 5.836, 5.378], [0.07, 9.388, 8.759], [2.903, 2.557, 8.955], [3.501, 5.588, 10.942], [7.056, 8.191, 4.074], [7.863, 6.346, 2.52], [2.975, 2.123, 4.392], [6.228, 2.768, 5.017], [3.255, 9.466, 3.697], [9.092, 4.734, 9.492], [6.154, 6.024, 8.998], [8.754, 10.879, 8.316], [3.992, 7.784, 9.433], [1.455, 0.484, 8.813], [7.832, 2.372, 9.229], [3.269, 6.639, 4.448], [4.648, 0.048, 5.034]], "Ti": [[7.964, 3.557, 5.754], [10.353, 2.791, 2.991], [11.05, 2.708, 6.021], [5.33, 5.494, 7.119], [7.492, 10.005, 3.727], [9.175, 1.625, 8.084], [7.694, 6.969, 5.409], [2.697, 2.559, 2.533], [3.147, 7.435, 0.084]]}}, "structure_relaxed_by_dft": {"cubic_cell_side_angstrom": 11.027, "positions_angstrom": {"Nb": [[6.125, 2.297, 3.038], [2.324, 7.967, 3.433], [2.775, 0.32, 4.664], [0.28, 8.605, 10.345], [4.503, 5.29, 3.989], [2.676, 7.35, 7.747], [10.804, 5.503, 9.425], [7.533, 9.713, 7.542], [6.502, 7.662, 2.034], [0.846, 10.511, 7.25], [10.587, 9.125, 4.597], [7.873, 4.479, 1.923], [5.89, 7.534, 9.928], [3.247, 2.801, 6.742], [10.763, 6.106, 5.769], [6.137, 0.894, 5.948], [7.259, 4.09, 9.37], [0.359, 10.977, 1.779], [3.722, 3.862, 10.011], [1.213, 1.966, 9.873]], "O": [[1.212, 0.879, 0.41], [8.704, 5.387, 5.751], [6.824, 4.198, 7.419], [0.705, 9.345, 2.864], [4.852, 7.905, 0.614], [6.082, 4.272, 3.029], [7.28, 4.767, 0.224], [8.611, 3.325, 4.058], [10.712, 1.063, 6.987], [9.676, 4.163, 1.816], [0.964, 4.123, 9.816], [2.796, 2.869, 0.388], [0.047, 4.539, 4.954], [10.452, 6.064, 7.668], [4.491, 1.812, 2.406], [3.427, 4.233, 2.931], [10.444, 2.047, 9.406], [7.354, 2.493, 1.703], [2.268, 9.06, 7.243], [9.507, 3.306, 6.954], [2.412, 7.192, 1.768], [1.143, 10.279, 5.18], [6.815, 0.681, 3.885], [4.399, 6.929, 7.035], [10.231, 9.566, 6.37], [6.082, 10.854, 7.625], [1.982, 0.754, 2.873], [5.471, 3.414, 10.081], [7.344, 10.194, 5.665], [3.831, 4.456, 8.075], [10.479, 9.841, 0.497], [7.861, 1.695, 6.545], [7.594, 7.826, 6.862], [10.991, 1.907, 4.517], [7.21, 7.383, 0.26], [4.129, 4.349, 5.727], [9.264, 9.962, 3.548], [1.989, 8.934, 10.953], [6.724, 9.565, 2.066], [0.783, 7.509, 4.584], [9.516, 7.47, 4.887], [4.851, 1.924, 7.038], [1.593, 6.359, 6.633], [1.415, 3.361, 6.994], [10.106, 1.199, 2.169], [1.571, 6.918, 9.361], [5.118, 6.689, 2.797], [2.372, 0.767, 6.574], [0.998, 3.23, 2.47], [6.775, 8.905, 9.126], [10.433, 6.92, 10.667], [6.094, 5.793, 5.347], [0.043, 9.236, 8.659], [2.862, 2.406, 8.893], [3.551, 5.565, 10.753], [7.016, 8.158, 4.043], [7.809, 6.285, 2.554], [2.978, 2.259, 4.777], [6.223, 2.74, 5.053], [3.259, 9.493, 3.692], [9.087, 4.743, 9.47], [6.09, 5.925, 8.967], [8.793, 10.832, 8.346], [4.003, 7.851, 9.368], [1.333, 0.377, 8.878], [7.812, 2.368, 9.211], [3.241, 6.643, 4.44], [4.596, 0.095, 5.093]], "Ti": [[7.931, 3.537, 5.766], [10.341, 2.839, 3.069], [11.026, 2.753, 6.09], [5.24, 5.325, 7.069], [7.444, 9.966, 3.704], [9.147, 1.603, 8.098], [7.654, 6.902, 5.36], [2.672, 2.641, 2.284], [3.134, 7.385, 0.018]]}}, "run_times": ["melt and quench on the learned potential PET-MAD-S 1.6 (with VASP's single points, to correct its pressure), 6 runs (97 atoms): 8,108 to 8,432 s each on 4 vCPUs (AMD EPYC).", "r²SCAN+rVV10 relaxation in VASP, 6 runs (97 atoms): 582 to 1,464 s each on 16 vCPUs (AMD EPYC, Intel Xeon).", "r²SCAN response to a field in VASP, 4 runs (97 atoms): 2,098 to 3,795 s each on 16 vCPUs (AMD EPYC, Intel Xeon).", "r²SCAN response to a field in VASP (again, by damped steps, as the Born charges had missed their sum rule), 3 runs (97 atoms): 5,636 to 6,547 s each on 16 vCPUs (AMD EPYC).", "r²SCAN+rVV10 force constants in VASP, 4 runs (97 atoms): 635 to 1,231 s each on 16 vCPUs (AMD EPYC, Intel Xeon).", "r²SCAN+rVV10 elastic constants in VASP, 6 runs (97 atoms): 940 to 1,715 s each on 16 vCPUs (AMD EPYC, Intel Xeon).", "HSE06 levels in VASP, 4 runs (97 atoms): 239 to 361 s each on 16 vCPUs (AMD EPYC).", "r²SCAN optical spectrum in VASP, 4 runs (97 atoms): 762 to 1,286 s each on 16 vCPUs (AMD EPYC)."]}